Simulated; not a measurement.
{"formula": "ScAlO3", "space_group": "P2_1/m", "property": "infrared spectrum", "method": {"name": "r²SCAN, from the harmonic vibrations at Γ and the Born charges", "program": "dft", "known_error": "In our tests of r²SCAN on 200 measured infrared and Raman lines of 41 crystals, half of the frequencies were within 1.6% and nine in ten within 7%, soft ones worst, but no intensity was compared with a measurement."}, "notes": ["By symmetry, the optical modes are 10Ag + 5Bg, seen in Raman spectra alone; and 4Au + 8Bu, seen in infrared spectra alone.", "Only a few kinds of bond are examined in naming a mode's motion, so it may also stretch others.", "The lines are at their harmonic, transverse frequencies. Stability away from Γ wasn't calculated. Intensities are areas, averaged over directions and for a mole of the formula as it's written. A relative one has the largest as 100, and is null where symmetry forbids the line. Brackets give the direction of the field that is absorbed. Only the main shares of the kinetic energy are given.", "The remaining notes are on the crystal's structure and ground state.", "The gap in r²SCAN is typically 20 to 30% too narrow, by our tests."], "values": {"infrared_active_lines": 12, "strongest_line_cm-1": 497, "its_intensity_km_per_mol": 995, "total_intensity_km_per_mol": 4395, "highest_polar_longitudinal_frequency_cm-1": 905, "lines": [{"frequency_cm-1": 124, "symmetry": "Ag", "relative_intensity": null, "raman_active": true, "kinetic_energy": "O 51%, Sc 34%"}, {"frequency_cm-1": 172, "symmetry": "Bg", "relative_intensity": null, "raman_active": true, "kinetic_energy": "Sc 72%, O 24%"}, {"frequency_cm-1": 230, "symmetry": "Au (∥ b)", "relative_intensity": 9, "raman_active": false, "kinetic_energy": "Sc 44%, Al 32%, O 25%"}, {"frequency_cm-1": 277, "symmetry": "Ag", "relative_intensity": null, "raman_active": true, "kinetic_energy": "O 54%, Sc 38%"}, {"frequency_cm-1": 283, "symmetry": "Bu (⊥ b)", "relative_intensity": 8, "raman_active": false, "kinetic_energy": "O 83%, Sc 15%"}, {"frequency_cm-1": 301, "symmetry": "Ag", "relative_intensity": null, "raman_active": true, "kinetic_energy": "Sc 66%, O 18%, Al 15%"}, {"frequency_cm-1": 323, "symmetry": "Bg", "relative_intensity": null, "raman_active": true, "kinetic_energy": "Al 51%, O 34%"}, {"frequency_cm-1": 323, "symmetry": "Bu (⊥ b)", "relative_intensity": 4, "raman_active": false, "kinetic_energy": "O 39%, Al 30%, Sc 30%"}, {"frequency_cm-1": 338, "symmetry": "Bu (⊥ b)", "relative_intensity": 36, "raman_active": false, "kinetic_energy": "O 61%, Sc 34%"}, {"frequency_cm-1": 353, "symmetry": "Ag", "relative_intensity": null, "raman_active": true, "kinetic_energy": "O 59%, Al 35%"}, {"frequency_cm-1": 381, "symmetry": "Ag", "relative_intensity": null, "raman_active": true, "kinetic_energy": "O 87%"}, {"frequency_cm-1": 382, "symmetry": "Au (∥ b)", "relative_intensity": 51, "raman_active": false, "kinetic_energy": "O 83%"}, {"frequency_cm-1": 390, "symmetry": "Au (∥ b)", "relative_intensity": 58, "raman_active": false, "kinetic_energy": "O 84%, Sc 16%"}, {"frequency_cm-1": 402, "symmetry": "Bg", "relative_intensity": null, "raman_active": true, "kinetic_energy": "O 77%"}, {"frequency_cm-1": 421, "symmetry": "Bg", "relative_intensity": null, "raman_active": true, "kinetic_energy": "O 79%, Al 21%"}, {"frequency_cm-1": 451, "symmetry": "Bu (⊥ b)", "relative_intensity": 50, "raman_active": false, "kinetic_energy": "O 64%, Sc 34%"}, {"frequency_cm-1": 483, "symmetry": "Ag", "relative_intensity": null, "raman_active": true, "kinetic_energy": "Sc 45%, O 29%, Al 26%"}, {"frequency_cm-1": 497, "symmetry": "Bu (⊥ b)", "relative_intensity": 100, "raman_active": false, "kinetic_energy": "O 50%, Al 49%", "motion": "stretches Al–O"}, {"frequency_cm-1": 536, "symmetry": "Ag", "relative_intensity": null, "raman_active": true, "kinetic_energy": "O 51%, Al 44%"}, {"frequency_cm-1": 598, "symmetry": "Bu (⊥ b)", "relative_intensity": 17, "raman_active": false, "kinetic_energy": "O 53%, Al 43%"}, {"frequency_cm-1": 633, "symmetry": "Au (∥ b)", "relative_intensity": 43, "raman_active": false, "kinetic_energy": "O 69%, Al 31%", "motion": "stretches Al–O"}, {"frequency_cm-1": 641, "symmetry": "Ag", "relative_intensity": null, "raman_active": true, "kinetic_energy": "O 81%, Al 17%", "motion": "stretches Al–O"}, {"frequency_cm-1": 704, "symmetry": "Ag", "relative_intensity": null, "raman_active": true, "kinetic_energy": "O 93%", "motion": "stretches Al–O"}, {"frequency_cm-1": 710, "symmetry": "Bg", "relative_intensity": null, "raman_active": true, "kinetic_energy": "O 86%", "motion": "stretches Al–O"}, {"frequency_cm-1": 721, "symmetry": "Bu (⊥ b)", "relative_intensity": 10, "raman_active": false, "kinetic_energy": "O 93%", "motion": "stretches Al–O"}, {"frequency_cm-1": 771, "symmetry": "Bu (⊥ b)", "relative_intensity": 55, "raman_active": false, "kinetic_energy": "O 76%, Al 24%", "motion": "stretches Al–O"}, {"frequency_cm-1": 812, "symmetry": "Ag", "relative_intensity": null, "raman_active": true, "kinetic_energy": "O 75%, Al 23%", "motion": "stretches Al–O"}]}, "structure": {"cell": {"a": 5.157, "b": 3.236, "c": 7.434, "beta": 107.38}, "sites": [["Sc", "2e", 0.0477, 0.25, 0.3257], ["Al", "2e", 0.475, 0.25, 0.8347], ["O", "2e", 0.1943, 0.25, 0.6122], ["O", "2e", 0.6507, 0.25, 0.1063], ["O", "2e", 0.7651, 0.25, 0.7575]], "relaxed_in": "r²SCAN", "starting_structure": "a calculated one from the Alexandria database"}, "ground_state": {"method": "r²SCAN", "program": "dft", "energy_above_hull_meV_per_atom": 31, "magnetic_order": "none"}, "notes_on_the_results": {"notes": ["The Born charges, as means over directions and each element's atoms, are 3.45 for Sc, 2.95 for Al and −2.13 for O. A line's dipole needn't follow from the mean Born charges, since their principal values run from 2.88 to 4.21 for Sc and from −2.75 to −1.21 for O.", "The remaining notes are on the crystal's structure and ground state.", "Another structure of this formula, a measured one (COD 1544886) in space group Pnma, lies 17 meV per atom below the crystal."]}, "run_times": {"this_property": ["r²SCAN DFPT Γ-point phonons, permittivity and Born charges with their ground state (10 atoms, 80 k-points, further k-points of its own for the field's response): 13 s on 16 vCPUs (AMD EPYC)."]}}